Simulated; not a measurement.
{"formula": "Ta4Nb3Au", "space_group": "Pmmm", "property": "relaxed structure and formation energy", "method": {"name": "r²SCAN", "program": "our DFT code", "known_error": "On alloys and other crystals with few anions or none in our tests, it missed measured formation enthalpies by 0.05 eV per atom and volumes by 1.5% on average. Its competing phases and elements may have used any of our builds. Put on one zero, their energies agreed within 0.13 meV per atom in nine of ten, but about one magnetic run in fifty ended in another state."}, "notes": ["A learned potential took the relaxation's first steps, and DFT finished it. No distortion of lower symmetry was looked for, except any that an order of spins or orbitals brings, so the crystal may be unstable against one.", "The values with spin–orbit coupling rest on a further run, with no atom moved. All the others leave it out. In our tests on six compounds, our DFT code and VASP differed by 0.01 eV per atom on average in the coupling's effect on the formation energy.", "The hull is built from a list of measured and predicted phases of these elements, in the same method. Most of those were relaxed by a learned potential and then loosely by DFT, which in a few left the potential's cell as it was.", "In our tests the cohesive energies of 22 transition metals missed by 0.4 eV per atom on average, and a compound carries its elements' errors in proportion.", "The states at the Fermi level are averaged over about 0.1 eV.", "A label such as Ta1 counts that element's sites, in the structure's order.", "The formation energy is relative to bcc Ta, bcc Nb and fcc Au.", "Our list of phases has no other structure of this formula, so none was compared."], "structure": {"cell": {"a": 3.367, "b": 4.685, "c": 9.037}, "sites": [["Ta", "1a", 0, 0, 0], ["Ta", "1c", 0, 0, 0.5], ["Ta", "2r", 0, 0.5, 0.2457], ["Nb", "1f", 0.5, 0.5, 0], ["Nb", "2s", 0.5, 0, 0.2551], ["Au", "1h", 0.5, 0.5, 0.5]], "relaxed_in": "r²SCAN", "before_relaxation": {"source": "a calculated one from the Alexandria database", "space_group": "Pmmm", "cell": {"a": 3.386, "b": 4.696, "c": 9.104}, "sites": [["Ta", "1a", 0, 0, 0], ["Ta", "1c", 0, 0, 0.5], ["Ta", "2r", 0, 0.5, 0.2456], ["Nb", "1f", 0.5, 0.5, 0], ["Nb", "2s", 0.5, 0, 0.2544], ["Au", "1h", 0.5, 0.5, 0.5]]}}, "values": {"formation_energy_eV_per_atom": -0.038, "energy_above_hull_meV_per_atom": 42, "cohesive_energy_eV_per_atom": 6.86, "band_gap_eV": 0.0, "states_at_fermi_level_per_eV_per_atom": 0.85, "unenhanced_sommerfeld_coefficient_mJ_per_K2_per_mol_of_atoms": 2.01, "density_g_per_cm3": 13.97, "volume_Å3_per_atom": 17.82, "magnetic_order": "none", "formation_energy_with_spin_orbit_eV_per_atom": -0.053, "band_gap_with_spin_orbit_eV": 0.0, "states_at_fermi_level_with_spin_orbit_per_eV_per_atom": 0.84, "dimensions_of_bonding": 3, "is_polar": false, "nearest_neighbours_Å": {"Ta–Nb": 2.78, "Ta–Au": 2.85}, "neighbours": {"Ta1": "8 Nb (4 at 2.85 and 4 at 2.88 Å) and 6 Ta (4 at 3.23 and 2 at 3.37 Å)", "Ta2": "4 Nb at 2.78 Å, 4 Au at 2.88 Å and 6 Ta (4 at 3.28 and 2 at 3.37 Å)", "Ta3": "6 Nb (2 at 2.79 and 4 at 2.89 Å), 2 Au at 2.85 Å and 6 Ta (2 at 3.23, 2 at 3.28 and 2 at 3.37 Å)", "Nb1": "8 Ta (4 at 2.79 and 4 at 2.88 Å) and 6 Nb (4 at 3.29 and 2 at 3.37 Å)", "Nb2": "8 Ta (2 at 2.78, 2 at 2.85 and 4 at 2.89 Å), 2 Au at 3.22 Å and 4 Nb (2 at 3.29 and 2 at 3.37 Å)", "Au": "8 Ta (4 at 2.85 and 4 at 2.88 Å), 4 Nb at 3.22 Å and 2 Au at 3.37 Å"}, "lowest_mixture_of_other_formulas": [{"formula": "TaNb12Au3", "space_group": "Pmmm", "share_of_atoms": 0.5, "formation_energy_eV_per_atom": -0.121, "structure_is_by_analogy": true}, {"formula": "Ta8Au", "space_group": "I4/mmm", "share_of_atoms": 0.281, "formation_energy_eV_per_atom": -0.062, "structure_is_from": "Alexandria"}, {"formula": "Ta", "space_group": "P-42_1m", "share_of_atoms": 0.219, "formation_energy_eV_per_atom": -0.01, "lies_below_the_elements_reference": true, "structure_is_from": "the Materials Project"}], "energy_above_that_mixture_meV_per_atom": 42}, "notes_on_the_results": {"notes": ["No lower state came from starting with parallel or opposed spins."]}, "run_times": {"relaxation_and_ground_state": ["The learned potential PET-MAD, first guess at the structure, which DFT may not use (8 atoms): 8 s on 4 vCPUs (AMD EPYC).", "Our DFT code, r²SCAN single point, 10 runs (8 atoms): from 6 s (240 k-points, light settings) to 20 s (616 k-points) on 4 vCPUs (AMD EPYC), summing to 1.9 min.", "Our DFT code, r²SCAN single point, 4 runs (16 atoms, spin-polarised, light settings): from 13 s (120 k-points) to 21 s (112 k-points) on 16 vCPUs (AMD EPYC), summing to 63 s.", "Our DFT code, r²SCAN relaxation (8 atoms, 252 k-points, 7 steps): 9 s on 16 vCPUs (AMD EPYC).", "Our DFT code, r²SCAN single point with band energies (8 atoms, 288 k-points, bands at 269 k-points): 8 s on 16 vCPUs (AMD EPYC).", "Our DFT code, r²SCAN single point with density of states (8 atoms, 162 k-points, 1,296-point k-mesh for the density of states): 8 s on 16 vCPUs (AMD EPYC).", "Our DFT code, r²SCAN+SOC single point with density of states (8 atoms, 162 k-points, 1,296-point k-mesh for the density of states): 23 s on 16 vCPUs (AMD EPYC).", "Together these used 38 vCPU-minutes."]}}